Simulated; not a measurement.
{"material": "HfO2 with Ba on 3.12% of the cation sites and compensating vacancies on 1.56% of the O sites, as a (001) film at -2% biaxial strain", "series": ["Fluorite oxides with 1 Ba on cation sites and 1 anion vacancy, in a cell of 32 formula units, as a (001) film at -2% strain: the host changes", "HfO2 with 1 X on cation sites and 1 anion vacancy, in a cell of 32 formula units, as a (001) film at -2% strain: the element X changes", "HfO2 with 1 Ba on cation sites and 1 anion vacancy, in a cell of 32 formula units, as a (001) film: the strain changes", "HfO2 with n Ba on cation sites and n anion vacancies, in a cell of 32 formula units, as a (001) film at -2% strain: the number n changes"], "method": "Plane-wave PAW DFT in our DFT code, with static nuclei, in a neutral periodic cell of 32 formula units, Hf31BaO63. Structures were searched with the learned potential PET-MAD, which also proposed the steps, and relaxed on r²SCAN+rVV10's forces at the k-point (¼, ¼, ¼). Values in r²SCAN, PBEsol and LDA are each relaxed again in that functional, on its own lattice, and HSE06's are single points on the r²SCAN+rVV10 structures. Energies, gaps and charges are taken on four k-points that include Γ, after a search for lower electronic states, which also tries spin in the main method, and in the others if the gap is narrow. A gap is between the last filled and the first empty level there, a defect's included. The smooth cutoff is centred at 570 eV, or 510 eV in HSE06. The film is a bulk cell with no surfaces, whose plane is held at this strain from the same composition's stress-free polar phase (positive is tensile). It can stretch and shear out of that plane. The polar phase's long axis is a, its polar and spacer layers alternate along b, and its polar axis is c. Space groups are those of the pure oxides. Each phase was tested for a plateau by relaxing its atoms further, towards 0.001 eV/Å, and then its cell if they moved, and any fall of over 0.5 meV per formula unit was kept. The cations are in one fixed quasi-random arrangement. Coordinations are Hoppe's effective ones, with their weighted bond lengths. PET-MAD tried each compensating vacancy or guest anion on each site in turn, separately in each stress-free phase. The search for the tetragonal phase leans against forms in which Hf and Zr lose their eighth bond, and of two searches for a sevenfold phase, one that keeps it whole is preferred to one that half collapses. Each rival phase is clamped to the same plane, in the lowest of the orientations that fit it best. The polar phase has the film's named orientation, and is listed again in its own lowest one, which is the fair match for its rivals. Lattices are in the first one's axes. The orientations that are tried follow the pure phase's shape and symmetry, so with dopants or vacancies an untried one can lie lower. The other methods keep the main one's orientations, which needn't be their lowest, as the functionals differ in how far they favour a denser one. A phase that wasn't found may last in an orientation that fits less well. Two cells' levels are lined up by the mean electrostatic potential at their O atoms. There is no vibrational, surface or interface energy.", "known_errors": ["The checks against measurements give mean differences, for r²SCAN+rVV10 unless another method is named. Our marks were set beforehand. A value's is in brackets, and changes between compositions or stresses have to be within 50% of their size, with 80% going the right way.", "The polar phase's lattice constants, against measured ones of HfO2 with Ce, Y or Zr and of ZrO2: 0.6% off on 16 values (mark 1%). This met our marks.", "The HSE06 gap, against a film of Hf0.5Zr0.5O2: 6% too high on 1 value (mark 10%). This met our marks.", "The tetragonal phase's energy over the monoclinic's at 0 K, against the heats of that change in hot HfO2 and ZrO2: 28% too high on 2 values (mark 30%); the change is 98% off. This missed our marks.", "Whether the dopants with which one lab found a high remanent polarisation (Y, La, Sr, Ba, Nd, Sm and Er) favour polar over monoclinic HfO2, at 6.25%, more than those with a low one (Al, Ga, In, Mg, Co and Ni): 42 of 42 pairs go the right way. This met our marks. The order within either group wasn't tested.", "Which way HfO2's phases move with more Y, Sr, Ba, Mg or Ce, against experiment: 5 of 6 go the right way. This met our marks. The wrong one is Mg's.", "Other dopants weren't checked, nor the effects of vacancies or strain.", "VASP's r²SCAN+rVV10 differs by 6% on 23 energies (of 36 meV per formula unit on average).", "In undoped crystals, on 33 energies (of 47 meV per formula unit on average), the differences from the RPA are 6% for r²SCAN+rVV10, 33% for r²SCAN, 13% for PBEsol, 35% for LDA and 50% for HSE06.", "A doped cell's stress-free phases are searched twice, the second time harder. So a lower form may remain.", "Another quasi-random arrangement of the dopants changed 84 energies between phases by 24% on average, and 28 meV per formula unit at most."], "doubts": ["Some of these results are doubtful; see the notes after them."], "energy_over_the_polar_phase_meV_per_formula_unit": {"monoclinic (P2₁/c)": {"r²SCAN+rVV10": -20.9, "r²SCAN": -35.7, "PBEsol": -34.6, "LDA": -23.5, "HSE06": -39.7, "methods_agree_on_the_sign": "yes"}, "antipolar orthorhombic (Pbca)": {"r²SCAN+rVV10": -49.9, "r²SCAN": -46.1, "PBEsol": -45.9, "LDA": -48.1, "HSE06": -56.5, "methods_agree_on_the_sign": "yes"}, "tetragonal (P4₂/nmc)": {"r²SCAN+rVV10": 59.8, "r²SCAN": 61.1, "PBEsol": 50.4, "LDA": 44.1, "HSE06": 49.3, "methods_agree_on_the_sign": "yes"}, "non-polar orthorhombic (Pbcn)": {"r²SCAN+rVV10": 39.5, "r²SCAN": -2.7, "PBEsol": 37.3, "HSE06": -32.2, "methods_agree_on_the_sign": "no among these, but there is no value in LDA"}, "best-oriented polar": {"r²SCAN+rVV10": -23.2, "r²SCAN": -22.2, "PBEsol": -22.4, "LDA": -23.5, "HSE06": -33.5, "methods_agree_on_the_sign": "yes"}}, "lowest_of_these": {"r²SCAN+rVV10": "antipolar", "r²SCAN": "antipolar", "PBEsol": "antipolar", "LDA": "antipolar", "HSE06": "antipolar"}, "changes": {"from": "HfO2 with Ba on 3.12% of the cation sites and compensating vacancies on 1.56% of the O sites, as a (001) film at 0% biaxial strain", "the monoclinic (P2₁/c) phase's energy over that of the polar phase in the film's named orientation, in meV per formula unit": {"r²SCAN+rVV10": 3.4, "r²SCAN": 2.1, "PBEsol": 4.2, "LDA": 5.4, "HSE06": 2.5, "methods_agree_on_the_sign": "yes"}, "the antipolar orthorhombic (Pbca) phase's energy over that of the polar phase in the film's named orientation, in meV per formula unit": {"r²SCAN+rVV10": -30.9, "r²SCAN": -29.7, "PBEsol": -29.7, "LDA": -31.1, "HSE06": -39.8, "methods_agree_on_the_sign": "yes"}, "the tetragonal (P4₂/nmc) phase's energy over that of the polar phase in the film's named orientation, in meV per formula unit": {"r²SCAN+rVV10": -17.3, "r²SCAN": -15.1, "PBEsol": -17.8, "LDA": -22.0, "HSE06": -19.5, "methods_agree_on_the_sign": "yes", "note": "In the other case the tetragonal cell has lost many of its eighth bonds."}, "the non-polar orthorhombic (Pbcn) phase's energy over that of the polar phase in the film's named orientation, in meV per formula unit": {"r²SCAN+rVV10": -46.3, "r²SCAN": -47.5, "PBEsol": -43.4, "HSE06": -48.4, "methods_agree_on_the_sign": "yes among these, but there is no value in LDA", "note": "The other case's record lists a doubt on this."}, "the best-oriented polar phase's energy over that of the polar phase in the film's named orientation, in meV per formula unit": {"r²SCAN+rVV10": -23.2, "r²SCAN": -22.2, "PBEsol": -22.4, "LDA": -23.5, "HSE06": -33.5, "methods_agree_on_the_sign": "yes"}, "the polar phase's gap, in eV": {"r²SCAN+rVV10": 0.08, "r²SCAN": 0.07, "PBEsol": 0.07, "LDA": 0.06, "HSE06": 0.09, "methods_agree_on_the_sign": "yes"}, "the polar phase's last filled and first empty levels, in eV": {"HSE06": [0.1, 0.18]}}, "phases": {"polar orthorhombic (Pca2₁)": {"search": "PET-MAD relaxed 17 starts, of which 17 kept this phase, and r²SCAN+rVV10 refined 1.", "r²SCAN+rVV10": {"a_b_c_A": [5.148, 4.919, 5.138], "angles_deg": [90.1, 90.2, 90.0], "volume_per_cation_site_A3": 32.52, "by_element": {"Ba": {"coordination": 6.9, "bond_A": 2.573, "bader_charge_e": 1.52}, "Hf": {"coordination": 6.7, "bond_A": 2.113, "bader_charge_e": 2.72}, "O": {"coordination": 3.3, "bond_A": 2.113, "bader_charge_e": -1.36}}, "mean_anion_shifts_from_fluorite_A": {"tetragonal_along_a": 0.34, "polar_along_c": 0.305, "antipolar_along_c": 0.308}, "mean_stress_in_the_plane_GPa": -9.8, "rms_shift_from_the_pure_phase_A": 0.14}, "r²SCAN": {"a_b_c_A": [5.164, 4.932, 5.153], "angles_deg": [90.1, 90.2, 90.0]}, "PBEsol": {"a_b_c_A": [5.144, 4.92, 5.138], "angles_deg": [90.1, 90.2, 90.0]}, "LDA": {"a_b_c_A": [5.098, 4.879, 5.095], "angles_deg": [90.1, 90.2, 90.0]}, "gap_eV": {"r²SCAN+rVV10": 4.58, "r²SCAN": 4.59, "PBEsol": 4.0, "LDA": 3.98, "HSE06": 5.67}, "lowest_sites_found": [{"what": "anion vacancy", "bonded_sites": ["Ba", "Hf", "Hf"], "nearest_dopant_A": 2.0}]}, "monoclinic (P2₁/c)": {"search": "PET-MAD relaxed 18 starts, of which 18 kept this phase, and r²SCAN+rVV10 refined 2.", "r²SCAN+rVV10": {"a_b_c_A": [5.148, 4.919, 5.337], "angles_deg": [97.8, 90.1, 90.0], "volume_per_cation_site_A3": 33.47, "by_element": {"Ba": {"coordination": 5.8, "bond_A": 2.531, "bader_charge_e": 1.52}, "Hf": {"coordination": 6.6, "bond_A": 2.106, "bader_charge_e": 2.71}, "O": {"coordination": 3.3, "bond_A": 2.107, "bader_charge_e": -1.36}}, "mean_stress_in_the_plane_GPa": -9.5}, "r²SCAN": {"a_b_c_A": [5.164, 4.932, 5.37], "angles_deg": [97.9, 90.1, 90.0]}, "PBEsol": {"a_b_c_A": [5.144, 4.92, 5.353], "angles_deg": [98.1, 90.1, 90.0]}, "LDA": {"a_b_c_A": [5.098, 4.879, 5.298], "angles_deg": [98.1, 90.1, 90.0]}, "gap_eV": {"r²SCAN+rVV10": 4.61, "r²SCAN": 4.6, "PBEsol": 3.99, "LDA": 3.94, "HSE06": 5.72}, "last_filled_and_first_empty_levels'_shifts_from_the_polar_phase_eV": {"HSE06": [-0.09, -0.03]}, "lowest_sites_found": [{"what": "anion vacancy", "bonded_sites": ["Ba", "Hf", "Hf"], "nearest_dopant_A": 2.0}]}, "antipolar orthorhombic (Pbca)": {"search": "PET-MAD relaxed 17 starts, of which 17 kept this phase, and r²SCAN+rVV10 refined 1.", "r²SCAN+rVV10": {"a_b_c_A": [5.148, 4.919, 5.254], "angles_deg": [89.7, 89.9, 90.0], "volume_per_cation_site_A3": 33.26, "by_element": {"Ba": {"coordination": 7.2, "bond_A": 2.617, "bader_charge_e": 1.53}, "Hf": {"coordination": 6.7, "bond_A": 2.129, "bader_charge_e": 2.72}, "O": {"coordination": 3.3, "bond_A": 2.128, "bader_charge_e": -1.36}}, "mean_stress_in_the_plane_GPa": 0.0}, "r²SCAN": {"a_b_c_A": [5.164, 4.932, 5.266], "angles_deg": [89.7, 90.0, 90.0]}, "PBEsol": {"a_b_c_A": [5.144, 4.92, 5.252], "angles_deg": [89.8, 89.9, 90.0]}, "LDA": {"a_b_c_A": [5.098, 4.879, 5.206], "angles_deg": [89.8, 89.9, 90.0]}, "gap_eV": {"r²SCAN+rVV10": 4.66, "r²SCAN": 4.68, "PBEsol": 4.09, "LDA": 4.04, "HSE06": 5.8}, "last_filled_and_first_empty_levels'_shifts_from_the_polar_phase_eV": {"HSE06": [-0.19, -0.06]}, "lowest_sites_found": [{"what": "anion vacancy", "bonded_sites": ["Ba", "Hf", "Hf"], "nearest_dopant_A": 2.0}]}, "tetragonal (P4₂/nmc)": {"search": "PET-MAD relaxed 19 starts, of which 18 kept this phase, and r²SCAN+rVV10 refined 1.", "r²SCAN+rVV10": {"a_b_c_A": [5.148, 4.919, 5.169], "angles_deg": [91.3, 89.2, 90.0], "volume_per_cation_site_A3": 32.71, "by_element": {"Ba": {"coordination": 8.5, "bond_A": 2.611, "bader_charge_e": 1.54}, "Hf": {"coordination": 6.7, "bond_A": 2.125, "bader_charge_e": 2.73}, "O": {"coordination": 3.4, "bond_A": 2.13, "bader_charge_e": -1.37}}, "mean_stress_in_the_plane_GPa": -7.1, "rms_shift_from_the_pure_phase_A": 0.36, "share_of_Hf_and_Zr_with_eight_bonds_of_those_that_vacancies_allow": 0.55}, "r²SCAN": {"a_b_c_A": [5.164, 4.932, 5.184], "angles_deg": [91.4, 89.3, 90.0]}, "PBEsol": {"a_b_c_A": [5.144, 4.92, 5.165], "angles_deg": [91.4, 89.3, 90.0]}, "LDA": {"a_b_c_A": [5.098, 4.879, 5.118], "angles_deg": [91.4, 89.2, 90.0]}, "gap_eV": {"r²SCAN+rVV10": 4.64, "r²SCAN": 4.67, "PBEsol": 4.08, "LDA": 4.05, "HSE06": 5.82}, "last_filled_and_first_empty_levels'_shifts_from_the_polar_phase_eV": {"HSE06": [0.01, 0.16]}, "lowest_sites_found": [{"what": "anion vacancy", "bonded_sites": ["Ba", "Hf", "Hf", "Hf"], "nearest_dopant_A": 2.4}]}, "non-polar orthorhombic (Pbcn)": {"search": "PET-MAD relaxed 17 starts, of which 17 kept this phase, and r²SCAN+rVV10 refined 1.", "r²SCAN+rVV10": {"a_b_c_A": [5.148, 4.919, 5.723], "angles_deg": [90.0, 90.1, 90.0], "volume_per_cation_site_A3": 36.22, "by_element": {"Ba": {"coordination": 6.1, "bond_A": 2.578, "bader_charge_e": 1.55}, "Hf": {"coordination": 5.7, "bond_A": 2.072, "bader_charge_e": 2.73}, "O": {"coordination": 2.8, "bond_A": 2.073, "bader_charge_e": -1.37}}, "mean_stress_in_the_plane_GPa": -2.8}, "r²SCAN": {"a_b_c_A": [5.164, 4.932, 5.757], "angles_deg": [90.0, 90.2, 90.0]}, "PBEsol": {"a_b_c_A": [5.144, 4.92, 5.727]}, "gap_eV": {"r²SCAN+rVV10": 4.58, "r²SCAN": 4.54, "PBEsol": 4.02, "HSE06": 5.62}, "last_filled_and_first_empty_levels'_shifts_from_the_polar_phase_eV": {"HSE06": [-0.33, -0.38]}, "lowest_sites_found": [{"what": "anion vacancy", "bonded_sites": ["Ba", "Hf", "Hf"], "nearest_dopant_A": 2.0}]}, "best-oriented polar": {"search": "PET-MAD relaxed 17 starts, of which 17 kept this phase, and r²SCAN+rVV10 refined 1.", "r²SCAN+rVV10": {"a_b_c_A": [5.148, 4.919, 5.27], "angles_deg": [89.9, 90.2, 90.0], "volume_per_cation_site_A3": 33.36, "by_element": {"Ba": {"coordination": 6.8, "bond_A": 2.591, "bader_charge_e": 1.53}, "Hf": {"coordination": 6.6, "bond_A": 2.127, "bader_charge_e": 2.72}, "O": {"coordination": 3.3, "bond_A": 2.127, "bader_charge_e": -1.36}}, "mean_stress_in_the_plane_GPa": -0.7}, "r²SCAN": {"a_b_c_A": [5.164, 4.932, 5.286], "angles_deg": [89.9, 90.2, 90.0]}, "PBEsol": {"a_b_c_A": [5.144, 4.92, 5.267], "angles_deg": [89.9, 90.2, 90.0]}, "LDA": {"a_b_c_A": [5.098, 4.879, 5.22], "angles_deg": [89.9, 90.2, 90.0]}, "gap_eV": {"r²SCAN+rVV10": 4.56, "r²SCAN": 4.57, "PBEsol": 3.98, "LDA": 3.96, "HSE06": 5.64}, "last_filled_and_first_empty_levels'_shifts_from_the_polar_phase_eV": {"HSE06": [-0.08, -0.1]}}}, "r²SCAN+rVV10_structure_of_the_polar_phase": {"cell_A": [[10.296, 0.0, 0.0], [0.0, 9.837, 0.0], [-0.036, -0.016, 10.276]], "fractional_positions": {"Ba": "0.9927 0.9602 0.9916", "Hf": "0.0206 0.0117 0.4961; 0.9868 0.2394 0.2450; 0.9860 0.2419 0.7488; 0.0169 0.5192 0.0016; 0.0193 0.5066 0.4979; 0.9830 0.7396 0.2615; 0.9891 0.7343 0.7299; 0.2332 0.0146 0.2528; 0.2359 0.0136 0.7494; 0.2609 0.2373 0.9985; 0.2682 0.2416 0.4995; 0.2336 0.5127 0.2492; 0.2351 0.5098 0.7523; 0.2740 0.7437 0.9999; 0.2725 0.7437 0.5021; 0.5189 0.0143 0.9998; 0.5196 0.0138 0.4994; 0.4821 0.2421 0.2489; 0.4842 0.2417 0.7500; 0.5115 0.5061 0.0016; 0.5183 0.5103 0.5022; 0.4816 0.7438 0.2534; 0.4861 0.7428 0.7510; 0.7351 0.0167 0.2478; 0.7357 0.0156 0.7453; 0.7686 0.2447 0.9998; 0.7708 0.2419 0.4985; 0.7331 0.5078 0.2541; 0.7360 0.5095 0.7551; 0.7461 0.7360 0.0129; 0.7643 0.7430 0.5042", "O": "0.1328 0.1482 0.1278; 0.1233 0.1539 0.3754; 0.1303 0.1493 0.6208; 0.1281 0.1603 0.8662; 0.0649 0.4197 0.1806; 0.1878 0.4145 0.4314; 0.0669 0.4168 0.6814; 0.1864 0.4218 0.9377; 0.1270 0.6627 0.1243; 0.1228 0.6485 0.3768; 0.1351 0.6472 0.6217; 0.1155 0.6589 0.8733; 0.0620 0.9188 0.2355; 0.1959 0.9215 0.4517; 0.0624 0.9171 0.6957; 0.2115 0.9115 0.9247; 0.3822 0.1041 0.1220; 0.3728 0.1045 0.3744; 0.3834 0.1057 0.6238; 0.3743 0.1034 0.8733; 0.3148 0.3400 0.1849; 0.4378 0.3388 0.4344; 0.3165 0.3408 0.6826; 0.4330 0.3380 0.9315; 0.3798 0.6035 0.1273; 0.3713 0.6040 0.3760; 0.3837 0.6037 0.6266; 0.3694 0.6056 0.8753; 0.3163 0.8416 0.1840; 0.4399 0.8400 0.4328; 0.3194 0.8384 0.6839; 0.4531 0.8339 0.9386; 0.6286 0.1518 0.1232; 0.6221 0.1497 0.3728; 0.6319 0.1521 0.6228; 0.6186 0.1477 0.8745; 0.5650 0.4124 0.1830; 0.6859 0.4137 0.4333; 0.5686 0.4159 0.6872; 0.6857 0.4188 0.9359; 0.6241 0.6446 0.1322; 0.6193 0.6500 0.3790; 0.6341 0.6483 0.6305; 0.6164 0.6449 0.8789; 0.5716 0.9105 0.1790; 0.6897 0.9156 0.4327; 0.5676 0.9147 0.6819; 0.7091 0.9173 0.9342; 0.8719 0.1145 0.1289; 0.8740 0.1025 0.3739; 0.8828 0.1034 0.6206; 0.8603 0.1248 0.8632; 0.8187 0.3454 0.1809; 0.9367 0.3392 0.4282; 0.8164 0.3427 0.6761; 0.9299 0.3582 0.9222; 0.8753 0.6066 0.1252; 0.8684 0.6046 0.3773; 0.8807 0.5982 0.6243; 0.8724 0.6460 0.8805; 0.8221 0.8440 0.1770; 0.9405 0.8291 0.4533; 0.8180 0.8395 0.6883"}}, "notes_on_the_results": {"doubts": ["The cell that is listed as tetragonal is so only on average. It has distorted with the cell's own period, and only 55% of the Hf and Zr that could have eight bonds keep them. An undistorted tetragonal phase would lie higher.", "In LDA, the Pbcn phase relaxed to a structure nearer to the polar phase. It ended 0.13 Å rms from the pure polar phase, with 0 atoms over 0.7 Å from its sites, and 7% of the way to the antipolar phase."]}, "run_times": ["one phase's search with PET-MAD, and its r²SCAN+rVV10 relaxations in our DFT code, 5 runs (95 atoms): 402 to 1,576 s each on 4 vCPUs (AMD EPYC).", "one phase's search with PET-MAD, and its r²SCAN+rVV10 relaxations in our DFT code, 5 runs (95 atoms): 531 to 2,092 s each on 8 vCPUs (AMD EPYC).", "tighter r²SCAN+rVV10 relaxations of the phases in our DFT code, 7 runs (95 atoms): 55 to 181 s each on 8 vCPUs (AMD EPYC, Intel Xeon).", "one phase's r²SCAN+rVV10 relaxations in our DFT code as a clamped film, with starts and steps from PET-MAD, 6 runs (95 atoms): 111 to 277 s each on 8 vCPUs (AMD EPYC, Intel Xeon).", "r²SCAN+rVV10 single points in our DFT code, with a search for lower electronic states and Bader charges (95 atoms): 2,034 s on 8 vCPUs (Intel Xeon).", "the phases, bands and saddle relaxed again in r²SCAN, in our DFT code, with steps from PET-MAD (95 atoms): 2,577 s on 8 vCPUs (Intel Xeon).", "tighter r²SCAN relaxations of the phases in our DFT code (95 atoms): 436 s on 8 vCPUs (Intel Xeon).", "r²SCAN single points in our DFT code, with a search for lower electronic states (95 atoms): 1,538 s on 8 vCPUs (Intel Xeon).", "the phases, bands and saddle relaxed again in PBEsol, in our DFT code, with steps from PET-MAD (95 atoms): 6,483 s on 8 vCPUs (Intel Xeon).", "tighter PBEsol relaxations of the phases in our DFT code (95 atoms): 903 s on 8 vCPUs (Intel Xeon).", "PBEsol single points in our DFT code, with a search for lower electronic states (95 atoms): 386 s on 8 vCPUs (Intel Xeon).", "the phases, bands and saddle relaxed again in LDA, in our DFT code, with steps from PET-MAD (95 atoms): 2,035 s on 8 vCPUs (AMD EPYC).", "tighter LDA relaxations of the phases in our DFT code (95 atoms): 318 s on 8 vCPUs (AMD EPYC).", "LDA single points in our DFT code, with a search for lower electronic states (95 atoms): 204 s on 8 vCPUs (Intel Xeon).", "HSE06 single points in our DFT code, with a search for lower electronic states (95 atoms): 3,384 s on 16 vCPUs (AMD EPYC)."]}